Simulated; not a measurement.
{"formula": "Ba2Ga5Al3", "space_group": "Ibam", "property": "plasma frequency and Fermi velocity", "method": {"name": "r²SCAN", "program": "The DFT code and BoltzTraP2 26.3.1", "known_error": "In our tests on 28 metals, its plasma frequencies missed the measured ones by 13% in the median and were mostly too high, most of all in the magnets Fe and FeSn, at 1.7 and 2.6 times the measured."}, "notes": ["The sums over the Fermi surface are at 300 K, without spin–orbit coupling. The plasma frequency is Drude's, unscreened. All electrons are taken to have one mean free path λ, which isn't calculated. Correlations that make electrons heavier are left out."], "caution": "Some of these results are doubtful; see the notes after them.", "values": {"plasma_frequency_eV": 3.8, "rms_fermi_velocity_1e5_m_per_s": 7.03, "resistivity_times_mean_free_path_1e-16_ohm_m2": 25.9, "lowest_plasma_frequency_eV": 2.38, "highest_plasma_frequency_eV": 4.48, "resistivity_times_mean_free_path_along_best_axis_1e-16_ohm_m2": 19.2, "resistivity_times_mean_free_path_along_worst_axis_1e-16_ohm_m2": 53.4}, "structure": {"cell": {"a": 10.916, "b": 12.901, "c": 6.44}, "sites": [["Ba", "8j", 0.2427, 0.1262, 0], ["Ga", "4a", 0, 0, 0.25], ["Ga", "8g", 0, 0.2611, 0.25], ["Ga", "8j", 0.1354, 0.3794, 0], ["Al", "4b", 0.5, 0, 0.25], ["Al", "8j", 0.1227, 0.8715, 0]], "relaxed_in": "r²SCAN", "starting_structure": "a calculated one from the Alexandria database"}, "ground_state": {"method": "r²SCAN", "program": "dft", "energy_above_hull_meV_per_atom": 16, "magnetic_order": "none"}, "notes_on_the_results": {"notes": ["The plasma frequency is 4.48 eV along c, 4.20 along b and 2.38 along a, with a root mean square of 3.80. On their own k-mesh, these sums have 0.25 states per eV and atom at the Fermi level.", "The resistivity times λ is 19.2 × 10⁻¹⁶ Ω m² along c, 22.3 along b and 53.4 along a, with a harmonic mean of 25.9.", "A check of the slopes at some points suggests that the interpolation makes the plasma frequency about 3% too low."]}, "run_times": {"this_property": ["r²SCAN single point with band energies, 21 runs (20 atoms, 96 k-points): from 15 s (bands at 38 k-points) to 5.6 min (bands at 1,657 k-points) on 16 vCPUs, summing to 41 min.", "BoltzTraP2, band interpolation and Boltzmann transport, 5 runs (20 atoms): from 4 s (6 bands, 38 irreducible k-points) to 20 s (6 bands, 1,408 irreducible k-points) on 4 vCPUs (Intel Xeon), summing to 48 s.", "BoltzTraP2, band interpolation and Boltzmann transport, 2 runs (20 atoms, 6 bands): 50 s (4,017 irreducible k-points) and 7.0 min (11,600 irreducible k-points) on 32 vCPUs (Intel Xeon).", "Together these used 15 vCPU-hours."]}}